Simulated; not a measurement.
{"formula": "ZrAl5", "space_group": "Cmmm", "property": "optical response and colour of a metal", "method": {"name": "r²SCAN", "program": "dft", "known_error": "In our tests on 21 metals, its reflectance near 633 nm missed the measured one by 4 percentage points in the median, but by 19 to 28 in copper, TiN and AuAl₂, and in an earlier test by 38 in VN."}, "notes": ["The spectrum is that of independent particles, without local fields or spin–orbit coupling. The free electrons' damping isn't calculated, but taken as 0.1 eV. The transitions between bands are smeared by 0.1 eV, and their lifetimes, which would smooth peaks and dips, are left out.", "A reflectance is a flat surface's at normal incidence, and the colour is that of its mirror reflection in daylight. They and ε are means over polarisations. The film is free-standing and has that mean ε, and the sunlight is AM1.5G. The sphere is far smaller than the wavelength, and a value for a range is a mean over photon energy. The dip is the lowest clear local minimum from 390 to 750 nm, and its place is only rough.", "The lowest plasmon is taken as the first energy at which ε₁ rises through zero with an ε₂ under 2, or under 5 if that zero is sharp. The strongest peak of energy loss can lie far higher. Over 8 eV ε₁ often grazes zero, so the plasmon can be many eV wide, and another zero could have counted. Its energy hasn't been tested against measurement."], "values": {"unscreened_plasma_energy_of_free_electrons_eV": 5.4, "least_unscreened_plasma_energy_over_polarisations_eV": 4.46, "polarisation_of_plasmon_and_onset": "along a", "lowest_plasmon_eV": 16.26, "interband_onset_eV": null, "reflectance_percent": {"450 nm": 64, "550 nm": 62, "633 nm": 61, "650 nm": 62}, "permittivity_at_633_nm": {"ε1": -2.9, "ε2": 28}, "dip_in_reflectance": {"wavelength_nm": 610, "reflectance_percent": 60}, "interband_ε2": {"0.5 eV": 77, "0.75 eV": 59, "1 eV": 44, "1.25 eV": 43, "1.5 eV": 38, "2 eV": 28, "3 eV": 22, "5 eV": 9.2}, "plasmonic_quality_−ε1/ε2_at_633_nm": 0.1, "colour_CIELAB": {"L*": 83, "a*": 0, "b*": -2, "C*": 2}, "sunlight_absorbed_by_an_opaque_piece_percent": 33, "daylight_through_a_10_nm_film_percent": 13, "width_of_hyperbolic_range_eV": 0.0, "absorption_of_a_small_sphere_in_water_um2_per_um3": {"400 to 700 nm": 9.4, "700 to 1350 nm": 3.4}, "mean_interband_ε2_from_800_to_2500_nm": 50}, "structure": {"cell": {"a": 4.064, "b": 12.653, "c": 3.937}, "sites": [["Zr", "2a", 0, 0, 0], ["Al", "2c", 0.5, 0, 0.5], ["Al", "4i", 0, 0.3329, 0], ["Al", "4j", 0, 0.1724, 0.5]], "relaxed_in": "r²SCAN", "starting_structure": "a calculated one from the Alexandria database"}, "ground_state": {"method": "r²SCAN", "program": "dft", "energy_above_hull_meV_per_atom": 87, "magnetic_order": "none"}, "notes_on_the_results": {"notes": ["The free electrons' plasma energy is 5.40 eV (6.2 along a, 5.4 along b and 4.5 along c). The plasmon is given for light polarised along a, where the crystal conducts best. With the transitions between bands, the lowest plasmon lies at 16.26 eV, where that polarisation's ε₁ rises through zero and ε₂, with the free electrons' part, is 0.10.", "For light polarised along a, the ε₂ of the transitions between bands is already over 1 at 0.3 eV, the lowest energy that is looked at, so no onset is given. A clear window, in which it stays under 1 just above the plasmon, is looked for only where the plasmon lies under 5 eV.", "At 633 nm, by axis, ε is −5.3 + 25i along a, −5.1 + 30i along b and 1.5 + 30i along c. Depending on the polarisation, it reflects 61% along a, 63% along b and 59% along c, a contrast of 4 points.", "The absorption of a small sphere of it in water has no strong, clear peak between 0.5 and 5 eV, but rises to 42 μm² per μm³ by 5 eV. The sphere's plasmon needs ε₁ near −3.5 and a small ε₂.", "From 0.64 eV to 1.51 eV, ε₁ is negative for one polarisation and positive for another, and that is the widest of several such stretches. But to count as hyperbolic it has to be larger in size than ε₂ in both, and no such range is 0.05 eV wide. Within that stretch it comes nearest at 1.00 eV, where ε is −28 + 46i along a, −30 + 47i along b and 23 + 48i along c."]}, "run_times": {"this_property": ["r²SCAN single point with independent-particle optics (6 atoms, 576 k-points, 288-point k-mesh for the optics, 51 bands, k·p interpolation between the k-points): 56 s on 4 vCPUs (Intel Xeon)."]}}